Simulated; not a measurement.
{"formula": "AuInSn", "space_group": "Pnma", "property": "orbital make-up of the electronic states", "method": {"name": "r²SCAN, with Löwdin's projections of the states", "program": "our DFT code", "known_error": "In our tests on 61 crystals, our DFT code and VASP agreed within 0.05 eV on a centre and 1 point on a share nine times in ten, but another choice of orbitals often changes a share by 10 to 60% of itself, and typically moves a centre by 0.1 eV, or by 0.3 for an early metal's d and 0.7 for a metal's p."}, "notes": ["Our DFT code projects the states on free atoms' orbitals, made orthogonal by Löwdin's method, and our own script averages over energy, so counts and shares are approximate.", "A shell's centre is the mean energy of the middle 80% of its filled states, over all its element's atoms, and its marks are the means around their 10% and 90% points. Its count includes its share of the bonds, so a formally empty shell has one too.", "Energies are from the Fermi level, and states are counted down to −12 eV, or −17 for In 5s, In 5p, Sn 5s and Sn 5p. A shell may have gaps between its marks, so its centre is a mean and needn't be a level. Weight in a distant band can pull a mark far out, and the centre too.", "Densities of states are of both spins, and are converged to about 5%, except beside narrow peaks and in dips. Those at the Fermi level are averaged over about 0.1 eV, so beside a steep edge they take in its tail.", "The rest of the states lies in shells that aren't named, such as most elements' outer s, or in no orbital, as between the atoms. Most metals' empty p shells aren't projected on, so their neighbours' counts and shares take in part of that weight.", "These states are calculated without spin–orbit coupling, which would split Au 5d, In 5p and Sn 5p.", "The remaining notes are on the crystal's structure and ground state.", "r²SCAN puts grey tin, the reference for Sn, about 0.1 eV per atom too far below white tin, the metal (against the real difference in Mehl et al., arXiv:2010.07168). So a metal's formation energy can be about 0.1 eV too high for each Sn atom, as our fit to measured intermetallics also finds, with a wide scatter. That changes its energy above the hull only where elemental Sn is a competing phase."], "values": {"filled_shells": {"Au 5d": {"electrons_per_atom": 9.6, "centre_eV": -5.46, "lower_mark_eV": -6.5, "upper_mark_eV": -4.2}, "In 5s": {"electrons_per_atom": 1.3, "centre_eV": -5.54, "lower_mark_eV": -9.0, "upper_mark_eV": -1.3}, "In 5p": {"electrons_per_atom": 2.0, "centre_eV": -3.95, "lower_mark_eV": -8.7, "upper_mark_eV": -0.7}, "Sn 5s": {"electrons_per_atom": 1.6, "centre_eV": -7.14, "lower_mark_eV": -10.0, "upper_mark_eV": -1.7}, "Sn 5p": {"electrons_per_atom": 2.5, "centre_eV": -3.58, "lower_mark_eV": -7.4, "upper_mark_eV": -0.7}}, "states_at_the_fermi_level_per_eV_per_atom": 0.3, "mean_states_per_eV_per_atom_in_ranges_from_the_fermi_level": {"−1.5 to 0 eV": 0.35, "−0.3 to 0 eV": 0.33, "0 to 0.3 eV": 0.32, "0 to 1.5 eV": 0.38}, "shares_at_the_fermi_level_percent": {"Sn 5p": 35, "In 5p": 28, "Sn 5s": 10, "In 5s": 9, "Au 5d": 9, "the rest": 8}, "states_at_the_fermi_level_per_eV_per_atom_of_its_element": {"Au 5d": 0.078, "In 5s": 0.086, "In 5p": 0.26, "Sn 5s": 0.09, "Sn 5p": 0.32}}, "structure": {"cell": {"a": 9.474, "b": 4.672, "c": 6.607}, "sites": [["Au", "4c", 0.1231, 0.25, 0.2434], ["In", "4c", 0.3795, 0.25, 0.9977], ["Sn", "4c", 0.3688, 0.25, 0.4933]], "relaxed_in": "r²SCAN", "starting_structure": "a calculated one from the Alexandria database"}, "ground_state": {"method": "r²SCAN", "program": "our DFT code", "energy_above_hull_meV_per_atom": 17, "magnetic_order": "none"}, "notes_on_the_results": {"notes": ["Within 1.5 eV of the Fermi level the density of states, per eV and atom and averaged over about 0.1 eV, is highest (0.46) at +1.15 eV. Within 1.5 eV of the Fermi level it is lowest (0.30) at the Fermi level."]}, "run_times": {"this_property": ["Our DFT code, r²SCAN single point with density of states (12 atoms, 192 k-points, 980-point k-mesh for the density of states): 49 s on 16 vCPUs (Intel Xeon)."]}}